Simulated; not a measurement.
{"formula": "SrAg2SnS4", "space_group": "I222", "property": "lattice thermal conductivity", "of": {"temperature_K": 600}, "method": {"name": "the phonons' Boltzmann equation with three-phonon, four-phonon and isotope scattering, and wave-like tunnelling between branches, on forces from r²SCAN", "program": "The DFT code, phono3py 4.13 and FourPhonon 1.3, with our own scripts for the force constants", "known_error": "In our tests near 300 K, some in PBEsol, crystals that were too anharmonic for this method or had imaginary modes came out at 0.3 to 4 times the measured value."}, "notes": ["The crystal is taken as perfectly ordered, and any mixing of its elements on one kind of site, as in a solid solution, would usually lower the conductivity, and greatly if their masses differ widely.", "Wavevectors q are in the reciprocal axes of the conventional cell.", "The values leave out spin–orbit coupling.", "The remaining notes are on the crystal's structure and ground state.", "r²SCAN puts Cu's and Ag's filled d levels too high, so such a compound's gap is typically 0.6 to 1.1 eV too narrow, and can close."], "caution": "Some of these results are doubtful; see the notes after them.", "values": {"conductivity_W_per_m_K": null}, "structure": {"cell": {"a": 6.9, "b": 7.125, "c": 7.824}, "sites": [["Ag", "4i", 0, 0, 0.3083], ["Sr", "2b", 0.5, 0, 0], ["Sn", "2d", 0, 0.5, 0], ["S", "8k", 0.202, 0.306, 0.8227]], "relaxed_in": "r²SCAN", "starting_structure": "a calculated one, made by putting other elements into a structure from the Materials Project or the Crystallography Open Database and relaxing it with the learned potential PET-OMat"}, "ground_state": {"method": "r²SCAN", "program": "dft", "energy_above_hull_meV_per_atom": 0, "magnetic_order": "none"}, "notes_on_the_results": {"notes": ["The conductivity isn't settled, since in displacements as large as thermal motion's at 600 K the cubic forces are 30.3% of the harmonic ones, and we trust force constants of the lattice at rest only up to 30%. The fitted force constants give no imaginary phonon.", "Its phonons' widths are on average 21.0% of their frequencies, counting none as over 100%, where we trust this perturbation theory only up to 8%. Without four-phonon scattering, whose calculated rates are unsure once they are so high, the mean width would be 10.3%. The solution itself came to 0.39 W/(m K), as a mean over directions. That and the figures below may be far off, and count as no values. In our tests, crystals that were too anharmonic mostly came out at 0.4 to 0.9 times their measured conductivities, but CuI at 4 times. The force constants were fitted to the forces in 178 randomly displaced supercells, with Born charges found by perturbation theory with r²SCAN.", "By direction, the solution came to 0.49 W/(m K) along a, 0.34 along b and 0.33 along c.", "The heat capacity is 1.69 MJ/(m³ K). In displacements as large as classical thermal motion's, the cubic forces are 30% of the harmonic ones. The strongest bonds set that figure, which says little of a loosely held atom. Over all the modes, most of which carry little heat, the phonons' widths are on average 21.0% of their frequencies, and would be 10.3% without four-phonon scattering. Four-phonon collisions make 30% of the scattering of those that carry the heat.", "Half of the heat is carried by phonons below 28 cm⁻¹, and nine tenths below 181, in a spectrum that reaches 370 and whose widest gap runs from 274 to 330. Half is carried by free paths of over 3.8 nm, in modes that hold 0.60% of the heat capacity. Half is carried by phonons that are faster than 1.7 km/s, and half by those that live longer than 1.9 ps. These medians follow whichever modes still carry the heat, so more scattering can raise them.", "By frequency, in steps of 25 cm⁻¹ from zero, the shares of the heat are 42, 30, 6, 6, 3, 1, 1, 2, 3 and 3%, with 3% above 250. By branch, counted from the lowest at each wavevector, the first 6 carry 20, 30, 22, 3, 1 and 1%, and the other 18 together 24%.", "These are the 8 modes with the largest shares of the heat on this mesh of 1,458 wavevectors, each with its number of equivalent wavevectors, its frequency, speed and lifetime, and their joint share: branch 3 at q = (1/9, 0, 1/9), ×4, 28 cm⁻¹, 3.9 km/s, 4.5 ps, 3.5%; branch 2 at q = (0, 0, 1/9), ×2, 9 cm⁻¹, 1.8 km/s, 41 ps, 3.5%; branch 3 at q = (0, 0, 1/9), ×2, 15 cm⁻¹, 3.0 km/s, 12 ps, 2.9%; branch 3 at q = (1/9, 0, 0), ×2, 24 cm⁻¹, 4.3 km/s, 4.7 ps, 2.9%; branch 2 at q = (0, 1/9, 0), ×2, 9 cm⁻¹, 1.7 km/s, 27 ps, 2.5%; branch 2 at q = (1/9, 1/9, 1/9), ×8, 17 cm⁻¹, 1.8 km/s, 8.0 ps, 2.4%; branch 1 at q = (0, 0, 1/9), ×2, 8 cm⁻¹, 1.7 km/s, 28 ps, 2.2%; branch 3 at q = (1/9, 1/9, 1/9), ×8, 32 cm⁻¹, 3.5 km/s, 1.8 ps, 2.1%. The modes nearest Γ also stand for the longer waves that the mesh misses, so their shares, and those of the lowest frequencies, depend on the mesh. The four-phonon rates are sampled at random, so the lifetime and share of a mode that is scattered mostly that way can be far off.", "It would be 26% higher without four-phonon scattering, the same with one isotope of each element, and the same by relaxation times. Tunnelling between modes gives 54% of it, or 0.21 W/(m K), which is left out of the shares of the heat above. Our own correction for the longest sound waves, which phono3py's mesh samples poorly, gives 6% of the conductivity. In grains of 100 nm, whose walls scatter every phonon, it is 0.37 W/(m K), or 95% as much. That includes 0.21 W/(m K) of tunnelling, which was calculated again with the walls' scattering added to the modes' widths. Of the heat in those grains, tunnelling aside, half is carried below 31 cm⁻¹ and nine tenths below 193, and the lowest three branches carry 69%. With tunnelling, the conductivity within such a grain is 0.47 W/(m K) along a, 0.33 along b and 0.31 along c. Tunnelling isn't calculated again for the mean values without four-phonon scattering and with one isotope of each element, but is held at 0.21 W/(m K).", "By the fitted force constants, the lowest optical mode at Γ is 52 cm⁻¹, moving the atoms mostly along c, with 60% of its kinetic energy on Ag, 17% on Sr, 13% on S and 10% on Sn; and the lowest mode of the waves that double the cell, at q = (0, 1/2, 1/2), is 33 cm⁻¹, moving the atoms mostly along c, with 85% of its kinetic energy on Ag. Under 40 cm⁻¹ the fit can be off by tens of cm⁻¹, and can hide a weak instability. A mode can be low because its atoms are heavy, so these shares needn't show which atom is held most loosely.", "At 600 K its phonons are strongly damped. Heat then also shifts their frequencies, which is left out, and can change the value by a third or more.", "A separate calculation of its harmonic spectrum, by frozen waves, found no imaginary mode at its own wavevectors."]}, "run_times": {"this_property": ["Drawing of randomly displaced supercells: 2 s on 4 vCPUs (Intel Xeon).", "r²SCAN single point, 114 runs: from 7 s (40 atoms, 2×2×2 k-mesh) to 17 s (40 atoms, 12 k-points) on 16 vCPUs (AMD EPYC), summing to 21 min.", "r²SCAN single point, 68 runs: from 13 s (24 atoms, 12 k-points) to 29 s (32 atoms, 9 k-points) on 4 vCPUs (AMD EPYC), summing to 23 min.", "r²SCAN DFPT permittivity and Born charges with their ground state (8 atoms, 5×5×5 k-mesh, further k-points of its own for the field's response): 23 s on 16 vCPUs (AMD EPYC).", "phono3py and FourPhonon, phonon Boltzmann transport with three-phonon scattering and randomly sampled four-phonon processes, after a fit of force constants to given forces (8 atoms, 1,458 three-phonon q-points): 4.2 min on 16 vCPUs (AMD EPYC).", "Together these used 8.5 vCPU-hours."]}}